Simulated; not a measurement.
{"formula": "Pd2Au2Zn3", "space_group": "C2/m", "property": "electric field gradients and quadrupole couplings", "method": {"name": "r²SCAN", "program": "our DFT code", "known_error": "These runs use's own PAW data, which differ from the ground state's."}, "notes": ["The gradients are for atoms at rest. Vzz is the tensor's principal value of largest size. A coupling is the size of eQVzz/h, for the isotope's tabulated quadrupole moment Q (Stone, IAEA, INDC(NDS)-0833, 2021). A site's number counts its element's sites in the structure's order.", "Spin–orbit coupling is left out, which can move the gradients at and beside Au. In our tests it moved some heavy elements' by next to nothing, and Bi's in Bi₂Se₃ by over half."], "caution": "Some of these results are doubtful; see the notes after them.", "values": {"sites": {"Pd": {"Vzz_1e21_V_per_m2": 5.29, "asymmetry": 0.01, "isotope": "105Pd", "quadrupole_coupling_size_MHz": 84.4, "highest_NQR_line_MHz": 25.3}, "Au": {"Vzz_1e21_V_per_m2": 21.0, "asymmetry": 0.03, "Vzz_axis": "at 41° to its shortest bond (to Zn)", "isotope": "197Au", "quadrupole_coupling_size_MHz": 278, "highest_NQR_line_MHz": 139}, "Zn1": {"Vzz_1e21_V_per_m2": -2.41, "asymmetry": 0.45, "isotope": "67Zn", "quadrupole_coupling_size_MHz": 7.11, "highest_NQR_line_MHz": 2.06}, "Zn2": {"Vzz_1e21_V_per_m2": -3.46, "asymmetry": 0.25, "isotope": "67Zn", "quadrupole_coupling_size_MHz": 10.2, "highest_NQR_line_MHz": 3.03}}}, "structure": {"cell": {"a": 7.998, "b": 4.027, "c": 7.872, "beta": 118.4}, "sites": [["Pd", "4i", 0.2583, 0, 0.8764], ["Au", "4i", 0.241, 0, 0.3765], ["Zn", "2a", 0, 0, 0], ["Zn", "4i", 0.4891, 0, 0.2528]], "relaxed_in": "r²SCAN", "starting_structure": "a calculated one from the Alexandria database"}, "ground_state": {"method": "r²SCAN", "program": "our DFT code", "energy_above_hull_meV_per_atom": 48, "magnetic_order": "none"}, "notes_on_the_results": {"notes": ["By Löwdin's projections in our DFT code, Au's d orbitals hold 9.76 electrons, and dxy + dx²−y² − (dxz + dyz)/2 − dz² is −0.03, with z along the axis of Vzz. These counts move charge from anions to cations, so they compare only between sites with like neighbours, and to about 0.03 electron. A positive imbalance makes Vzz more positive, but uneven p orbitals, which aren't counted, often outweigh it.", "The gradient at Pd is what is left of large parts that cancel. In our repeats of gradients over 0.3 × 10²¹ V/m² that passed our other checks, our DFT code's and VASP's sizes differed by over a quarter at 3 of 36 sites of Pd.", "The gradient at Au is less sure than the known error says. Those of linear gold(I) were 11 to 38% too small, and those of square-planar gold(III) up to 1.9 mm/s off, most of all where the measured one is near zero.", "At Pd, Zn1 and Zn2, a coarser mesh of k-points may change the gradient by up to a quarter, or by 0.04 × 10²¹ V/m² where it is small."]}, "run_times": {"this_property": ["Our DFT code, r²SCAN single point with electric field gradients (7 atoms, 3,600 k-points): 30 s on 16 vCPUs (Intel Xeon).", "Our DFT code, r²SCAN single point with electric field gradients on a coarser k-mesh as a check (7 atoms, 1,728 k-points): 98 s on 4 vCPUs (Intel Xeon).", "Our DFT code, r²SCAN single point (7 atoms, 800 k-points): 46 s on 4 vCPUs (AMD EPYC).", "Together these used 18 vCPU-minutes."]}}